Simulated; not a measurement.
{"formula": "SmBO3", "space_group": "P-1", "property": "point defect", "of": {"defect": "N on O's site", "site": ["O", "2i", 0.3781, 0.8343, 0.7971]}, "method": {"name": "HSE06 supercell at one k-point, with the atoms held where r²SCAN left them after a search in PBEsol, and corrected for its size", "program": "VASP 6.6.1, with our DFT code for the band gap and the permittivities, and pydefect 0.10.1 for the correction"}, "notes": ["Each charge's spin was chosen at a k-point that splits degenerate levels, and in PBEsol unless another came close there, so a higher one may be the true one. Only the nearest neighbours are listed, so longer bonds may be left out.", "The remaining notes are on the crystal's structure and ground state.", "A measured crystal that otherwise matches it is reported with a distortion to a lower symmetry, which the calculated one lacks.", "A real form can lie above another if it is made at high pressure or temperature. DFT can also misrank two forms, as r²SCAN puts rutile above anatase, and hcp Co above bcc.", "Sm is calculated as trivalent, with its 4f electrons held in the core, so their moment and levels are left out. Its PAW file is pslibrary's, regenerated with an added f projector that was set by agreement with VASP.", "Sm's empty 4f level may really lie below the conduction band, and narrow the gap.", "The gap in r²SCAN is usually too narrow, unless a real 4f level lies inside it."], "caution": "Some of these results are doubtful; see the notes after them.", "structure": {"cell": {"a": 6.234, "b": 6.487, "c": 6.492, "alpha": 93.09, "beta": 107.91, "gamma": 107.44}, "sites": [["Sm", "2i", 0.0589, 0.3455, 0.271], ["Sm", "2i", 0.4377, 0.2178, 0.8133], ["B", "2i", 0.0228, 0.7861, 0.2405], ["B", "2i", 0.4905, 0.2712, 0.2763], ["O", "2i", 0.0304, 0.0261, 0.7706], ["O", "2i", 0.0891, 0.3636, 0.6464], ["O", "2i", 0.1499, 0.717, 0.1281], ["O", "2i", 0.3752, 0.3845, 0.1279], ["O", "2i", 0.3781, 0.8343, 0.7971], ["O", "2i", 0.4541, 0.2661, 0.4708]], "relaxed_in": "r²SCAN", "starting_structure": "a measured one from the Crystallography Open Database"}, "values": {"host_band_gap_eV": 6.97, "stable_charges": [1, 0, -1], "transition_levels": [{"charges": "+1/0", "above_valence_band_eV": 0.88, "below_conduction_band_eV": 6.08}, {"charges": "0/-1", "above_valence_band_eV": 2.35, "below_conduction_band_eV": 4.62}]}, "ground_state": {"method": "r²SCAN", "program": "our DFT code", "energy_above_hull_meV_per_atom": 10, "magnetic_order_without_4f_moments": "none"}, "notes_on_the_results": {"notes": ["Charges from +1 to −1 were calculated, in a supercell of 100 atoms whose images lie 10.3 Å apart. There, at one mean-value k-point, away from Γ, VASP relaxed 13 defect structures with PBEsol, and then, with r²SCAN, the best at each charge that the defect held. A relaxation stops, often at its first step in the second functional, once it is predicted to gain under 4 meV more in the first or 8 meV in the second, and that gain is counted. One that runs out of steps may have up to 50 meV left. The size correction (after Kumagai and Oba) uses a static permittivity of 9.7 to 14.3 by axis. Of three sites it is on the one that is lowest at a charge of −1, by 0.14 and 0.48 eV in PBEsol. Its other charges were started only there, and on another site its levels may differ. Of the six sites that O has, only three were calculated.", "VASP then ran HSE06 on three of the defect's structures and on the perfect cell, with the atoms held. Those are the states that were stable in r²SCAN or might become so, and the hybrid hasn't tested any other charge. The valence-band top is the perfect cell's highest level, moved by r²SCAN's step from its k-point to the true top, and the gap of 7.0 eV is HSE06's by our DFT code. The 4f electrons of Sm are held in the core, so any band edge, level or trapping that they would bring is left out.", "As the Fermi level rises through the gap, the defect's charge goes from +1 to 0, then −1. (+1/0) lies 0.88 eV above the valence-band top and 6.08 eV below the conduction-band bottom. (0/−1) lies 2.35 eV above the valence-band top and 4.62 eV below the conduction-band bottom.", "Counting from the valence-band top, the study from r²SCAN's energies, in the same gap, has (+1/0) at 0.98 eV; (0/−1) at 2.41 eV.", "At a charge of −1, it has 1 B at 1.41 Å, where O had 1 B at 1.38 Å. At a charge of 0, with one unpaired electron and 76% of the atoms' spin on one N, it has 1 B at 1.42 Å, where O had 1 B at 1.38 Å. At a charge of +1, with two unpaired electrons and 73% of the atoms' spin on one N, it has 1 B at 1.46 Å, where O had 1 B at 1.38 Å, and lies 0.3 Å off the site.", "At a charge of +1, HSE06 leaves a force of 0.8 eV/Å, net of any in the perfect cell, on an atom, so that state might gain up to some tenths of an eV by relaxing.", "In the study in r²SCAN, the last hole at a charge of +1 is bound hardly more deeply, if at all, than one that traps itself in the perfect crystal, which gains 1.06 eV with its self-interaction avoided. So it may belong or pass to the host, and that charge may not be stable. HSE06 often makes so wide a gap too narrow, by a few tenths of an eV or, in the widest, by over 2 eV, so levels may lie further from one edge or both than is given, and one just inside the true gap may be missed.", "The remaining notes are on the crystal's structure and ground state.", "The crystal's relaxation began in space group P1 with 20 atoms in the primitive cell, and ended within 0.03 Å of the higher symmetry of space group P-1.", "The crystal lies 10 meV per atom above another structure of this formula, one built by analogy with a form of GdBO₃, in space group C2/c."], "on_the_method": {"known_error": "Only two deep acceptors' levels were checked, which were 0.06 and 0.13 eV deeper than measured."}}, "run_times": {"this_property": ["Our DFT code, r²SCAN single point (20 atoms, 48 k-points): 20 s on 4 vCPUs (Intel Xeon).", "Our DFT code, HSE06 single point with band energies (20 atoms, 3×3×3 k-mesh, bands at 4 k-points): 2.5 min on 16 vCPUs (Intel Xeon).", "Our DFT code, r²SCAN single point with band energies (20 atoms, 100 k-points, bands at 4 k-points): 6 s on 16 vCPUs (AMD EPYC).", "Our DFT code, r²SCAN DFPT Γ-point phonons, permittivity and Born charges with their ground state (20 atoms, 48 k-points): 15 min on 16 vCPUs (AMD EPYC).", "pydefect, finite-size charge corrections, 14 runs: 2 to 4 s each on 4 vCPUs, summing to 37 s.", "Its runs, timed or not, include those on the perfect crystal, and the semilocal search for the defect's structures."]}}